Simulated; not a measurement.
{"formula": "Sc7Zr5", "space_group": "Cm", "property": "orbital make-up of the electronic states", "method": {"name": "r²SCAN, with Löwdin's projections of the states", "program": "our DFT code", "known_error": "In our tests on 61 crystals, our DFT code and VASP agreed within 0.05 eV on a centre and 1 point on a share nine times in ten, but another choice of orbitals often changes a share by 10 to 60% of itself, and typically moves a centre by 0.1 eV, or by 0.3 for an early metal's d and 0.7 for a metal's p."}, "notes": ["Our DFT code projects the states on free atoms' orbitals, made orthogonal by Löwdin's method, and our own script averages over energy, so counts and shares are approximate.", "A shell's centre is the mean energy of the middle 80% of its filled states, over all its element's atoms, and its marks are the means around their 10% and 90% points. Its count includes its share of the bonds, so a formally empty shell has one too.", "Energies are from the Fermi level, and states are counted down to −17 eV. A shell may have gaps between its marks, so its centre is a mean and needn't be a level. Weight in a distant band can pull a mark far out, and the centre too.", "Densities of states are of both spins, and are converged to about 5%, except beside narrow peaks and in dips. Those at the Fermi level are averaged over about 0.1 eV, so beside a steep edge they take in its tail.", "The rest of the states lies in shells that aren't named, such as most elements' outer s, or in no orbital, as between the atoms. Most metals' empty p shells aren't projected on, so their neighbours' counts and shares take in part of that weight.", "The d shell of Sc is wide enough to take in part of the neighbours' states, so its weight in the filled states and at the Fermi level can be too high."], "caution": "The crystal's structure or ground state is in some doubt; see the notes after the results.", "values": {"filled_shells": {"Sc 3d": {"electrons_per_atom": 1.8, "centre_eV": -0.99, "lower_mark_eV": -2.2, "upper_mark_eV": -0.2}, "Zr 4d": {"electrons_per_atom": 3.3, "centre_eV": -1.19, "lower_mark_eV": -2.3, "upper_mark_eV": -0.3}}, "states_at_the_fermi_level_per_eV_per_atom": 1.16, "mean_states_per_eV_per_atom_in_ranges_from_the_fermi_level": {"−1.5 to 0 eV": 1.26, "−0.3 to 0 eV": 1.28, "0 to 0.3 eV": 1.31, "0 to 1.5 eV": 1.46}, "shares_at_the_fermi_level_percent": {"Sc 3d": 48, "Zr 4d": 35, "the rest": 17}, "states_at_the_fermi_level_per_eV_per_atom_of_its_element": {"Sc 3d": 0.95, "Zr 4d": 0.97}}, "structure": {"cell": {"a": 13.763, "b": 4.561, "c": 10.295, "beta": 116.65}, "sites": [["Sc", "2a", 0, 0, 0], ["Sc", "2a", 0.0744, 0, 0.7396], ["Sc", "2a", 0.16, 0, 0.4885], ["Sc", "2a", 0.3258, 0, 0.9981], ["Sc", "2a", 0.4117, 0, 0.7383], ["Sc", "2a", 0.74, 0, 0.7374], ["Sc", "2a", 0.9093, 0, 0.2457], ["Zr", "2a", 0.243, 0, 0.2435], ["Zr", "2a", 0.4888, 0, 0.4927], ["Zr", "2a", 0.5836, 0, 0.2447], ["Zr", "2a", 0.6627, 0, 0.0032], ["Zr", "2a", 0.8277, 0, 0.4873]], "relaxed_in": "r²SCAN", "starting_structure": "a calculated one from the Alexandria database"}, "ground_state": {"method": "r²SCAN", "program": "our DFT code", "energy_above_hull_meV_per_atom": 69, "magnetic_order": "ferrimagnetic", "kind_of_order_is_decided_in_this_method": false}, "notes_on_the_results": {"notes": ["Within 1.5 eV of the Fermi level the density of states, per eV and atom and averaged over about 0.1 eV, is highest (1.72) at +0.55 eV. Within 1.5 eV of the Fermi level it is lowest (0.99) at the lower end of that range.", "The remaining notes are on the crystal's structure and ground state.", "Another structure of this formula, one from our own calculations in space group P1, lies 58 meV per atom below the crystal.", "The magnetic order is undecided, since the lowest states are too close to rank with confidence. DFT often gives a metal weak moments that the real one lacks, so this one's may not be real."]}, "run_times": {"this_property": ["Our DFT code, r²SCAN single point with density of states (12 atoms, 9×9×9 k-mesh, 16×16×16 k-mesh for the density of states, spin-polarised): 16 min on 16 vCPUs (AMD EPYC)."]}}